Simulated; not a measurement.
{"formula": "Sb10S3", "space_group": "R-3m", "property": "electron–phonon coupling and superconductivity", "method": {"name": "An attempt at harmonic phonons and their coupling to the electrons by linear response in PBEsol, with spin–orbit coupling", "program": "dft", "known_error": "In our tests on 11 heavy superconductors it gave 0.4 to 3.4 times the measured transition temperatures, and typically 0.8 times."}, "notes": ["The second relaxation and the linear response have no dispersion forces.", "The second relaxation has no spin–orbit coupling.", "It's in PBEsol since we don't run r²SCAN's linear response with spin–orbit coupling."], "structure": {"cell": {"a": 4.18, "c": 72.754}, "sites": [["Sb", "6c", 0, 0, 0.0728], ["Sb", "6c", 0, 0, 0.1498], ["Sb", "6c", 0, 0, 0.239], ["Sb", "6c", 0, 0, 0.311], ["Sb", "6c", 0, 0, 0.4616], ["S", "3a", 0, 0, 0], ["S", "6c", 0, 0, 0.3735]], "relaxed_in": "r²SCAN+rVV10", "starting_structure": "a guess, made by putting other elements into another crystal's structure, and relaxing or resizing it with learned potentials"}, "values": {"electron_phonon_coupling_lambda": null, "superconducting_temperature_K": null}, "ground_state": {"method": "r²SCAN+rVV10", "program": "dft", "energy_above_hull_meV_per_atom": 54, "magnetic_order": "none"}, "notes_on_the_results": {"notes": ["No value is given. In PBEsol it has an imaginary harmonic phonon, of 8.6i meV at q = (0, 0.5, 1) in the reciprocal axes of the cell that is given. The crystal may distort, or be held by its atoms' own motion, or the functional may be wrong. In that phonon, S has 96% of the atoms' mean square displacement. That displacement is 99% in the plane of a and b. Of the mean square motion between S and its nearest neighbours (Sb), 49% is along the bonds and the rest across them. For the linear response, the crystal was first relaxed again in PBEsol, where its volume is 4.0% smaller, its cell's proportions change by 4% and its atoms move by up to 0.11 Å."]}, "run_times": {"this_property": ["PBEsol single point (13 atoms, 49 k-points): 7 s on 4 vCPUs (Intel Xeon).", "PBEsol relaxation, 2 runs (13 atoms): 14 s (169 k-points, 9 steps) and 15 s (361 k-points, 6 steps) on 16 vCPUs (Intel Xeon).", "PBEsol+SOC DFPT electron–phonon coupling with its ground state, Boltzmann resistivity and Eliashberg equations, stopped early after an imaginary phonon (13 atoms, 128 k-points, 16-point q-mesh): 19 min on 60 vCPUs (Intel Xeon).", "Together these used 19 vCPU-hours."]}}